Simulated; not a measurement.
{"formula": "Pt2VS6", "space_group": "P-1", "property": "lattice thermal conductivity", "of": {"temperature_K": 600}, "method": {"name": "the phonons' Boltzmann equation with three-phonon, four-phonon and isotope scattering but none by electrons or spins, and wave-like tunnelling between branches, on forces from r²SCAN+rVV10", "program": "The DFT code, phono3py 4.13 and FourPhonon 1.3, with our own scripts for the force constants", "known_error": "Our test against measurement left out runs that failed such a check."}, "notes": ["The crystal is taken as perfectly ordered, and any mixing of its elements on one kind of site, as in a solid solution, would usually lower the conductivity, and greatly if their masses differ widely.", "The forces are those of the ferromagnetic state that was calculated, at 0 K. Heat that the spins carry is left out, and so is their scattering of phonons. That scattering would lower the lattice's part, above all where the spins are disordered. In r²SCAN+rVV10 the crystal has no gap, or one of under 0.1 eV. Heat that electrons carry, which is most of a good metal's, is left out, and so is their scattering of phonons. In our test, InAs, InSb and black phosphorus, whose calculated gaps are under 0.1 eV, came within 13% of their measured conductivities. Cu, TiC and θ-TaN came within 15% of the lattice's part in published calculations that have that scattering, but W was 4 times as high. Al was about 2 to 3.5 times as high as published even without it. TiN, HfN, TaC and NbC, which were checked for their high values, were 4 to 9 times as high as published lattice parts.", "An element's sites are numbered in the order in which the structure lists them.", "The supercells' electrons are smeared by 0.2 eV, which weakens any anomaly that comes from the Fermi surface.", "Wavevectors q are in the reciprocal axes of the conventional cell.", "The values leave out spin–orbit coupling.", "The remaining notes are on the crystal's structure and ground state.", "r²SCAN+rVV10 can choose the wrong magnetic order, or give one to a crystal that really has none."], "caution": "Some of these results are doubtful; see the notes after them.", "values": {"conductivity_W_per_m_K": null}, "structure": {"cell": {"a": 6.012, "b": 6.947, "c": 9.004, "alpha": 99.2, "beta": 95.52, "gamma": 107.79}, "sites": [["Pt", "2i", 0.0014, 0.4131, 0.1765], ["Pt", "2i", 0.0034, 0.0903, 0.8325], ["V", "2i", 0.0227, 0.2635, 0.4747], ["S", "2i", 0.2181, 0.698, 0.0751], ["S", "2i", 0.2261, 0.0307, 0.4123], ["S", "2i", 0.2271, 0.2035, 0.0816], ["S", "2i", 0.2275, 0.3757, 0.7375], ["S", "2i", 0.2429, 0.889, 0.7509], ["S", "2i", 0.2497, 0.5586, 0.4216]], "relaxed_in": "r²SCAN+rVV10", "starting_structure": "a calculated one from the Alexandria database"}, "ground_state": {"method": "r²SCAN+rVV10", "program": "dft", "energy_above_hull_meV_per_atom": 61, "magnetic_order": "ferromagnetic", "kind_of_order_is_decided_in_this_method": false}, "notes_on_the_results": {"notes": ["The conductivity isn't settled, since much of the heat would pass by tunnelling between modes, which this method overestimates in a crystal of weakly bound layers, chains or molecules.", "The solution itself came to 1.15 W/(m K), as a mean over directions. That and the figures below may be far off, and count as no values. The force constants were fitted to the forces in 70 randomly displaced supercells, without the long-range forces of Born charges, which need a gap.", "By direction, the solution came to 0.50 W/(m K) along a, 1.87 along b and 1.26 along c, and its principal values are 0.40, 1.10 and 1.94. The lowest lies 4° from the normal to b and c. Across weak bonds the value is the least sure: in three layered crystals, other random supercells moved it by 11 to 24%, and the ratio of the best direction to the worst by up to 37%.", "The heat capacity is 2.07 MJ/(m³ K). In displacements as large as classical thermal motion's, the cubic forces are 22% of the harmonic ones. The strongest bonds set that figure, which says little of a loosely held atom. Over all the modes, most of which carry little heat, the phonons' widths are on average 7.9% of their frequencies. Four-phonon collisions make 11% of the scattering of those that carry the heat.", "Half of the heat is carried by phonons below 39 cm⁻¹, and nine tenths below 99, in a spectrum that reaches 405 and whose widest gap runs from 362 to 391. Half is carried by free paths of over 13 nm, in modes that hold 0.80% of the heat capacity. Half is carried by phonons that are faster than 2.2 km/s, and half by those that live longer than 5.4 ps. These medians follow whichever modes still carry the heat, so more scattering can raise them. Those figures are of the mean over directions. In the worst one, half of the heat is carried by modes that hold 0.07% of the heat capacity, and the carriers' velocities have a median component that way of 1.2 km/s, and their lifetimes a median of 19 ps. In the best, those are 0.66%, 2.0 km/s and 4.4 ps.", "By frequency, in steps of 20 cm⁻¹ from zero, the shares of the heat are 15, 40, 22, 7, 7, 3 and 2%, with 4% above 140. By branch, counted from the lowest at each wavevector, the first 6 carry 32, 21, 27, 3, 3 and 1%, and the other 48 together 14%.", "These are the 8 modes with the largest shares of the heat on this mesh of 441 wavevectors, each with its number of equivalent wavevectors, its frequency, speed and lifetime, and their joint share: branch 3 at q = (0, 1/7, −1/7), ×2, 38 cm⁻¹, 4.7 km/s, 11 ps, 2.7%; branch 3 at q = (1/9, 0, 0), ×2, 16 cm⁻¹, 2.4 km/s, 40 ps, 2.6%; branch 3 at q = (1/9, −1/7, 1/7), ×2, 39 cm⁻¹, 4.6 km/s, 11 ps, 2.4%; branch 3 at q = (1/9, 1/7, −1/7), ×2, 39 cm⁻¹, 4.5 km/s, 9.4 ps, 1.7%; branch 1 at q = (0, 0, 1/7), ×2, 8 cm⁻¹, 1.6 km/s, 62 ps, 1.5%; branch 3 at q = (2/9, −1/7, 1/7), ×2, 41 cm⁻¹, 4.3 km/s, 9.2 ps, 1.3%; branch 2 at q = (1/9, 0, 0), ×2, 8 cm⁻¹, 1.3 km/s, 63 ps, 1.2%; branch 1 at q = (0, 1/7, −1/7), ×2, 11 cm⁻¹, 1.6 km/s, 40 ps, 1.2%. The modes nearest Γ also stand for the longer waves that the mesh misses, so their shares, and those of the lowest frequencies, depend on the mesh.", "It would be 10% higher without four-phonon scattering, the same with one isotope of each element, and 2% lower by relaxation times, which treat every collision as resisting the flow. Tunnelling between modes gives 24% of it, or 0.28 W/(m K), which is left out of the shares of the heat above. Our own correction for the longest sound waves, which phono3py's mesh samples poorly, gives 9% of the conductivity. In grains of 100 nm, whose walls scatter every phonon, it is 1.00 W/(m K), or 87% as much. That includes 0.28 W/(m K) of tunnelling, which was calculated again with the walls' scattering added to the modes' widths. Of the heat in those grains, tunnelling aside, half is carried below 40 cm⁻¹ and nine tenths below 103, and the lowest three branches carry 75%. With tunnelling, the conductivity within such a grain is 0.40 W/(m K) along a, 1.67 along b and 1.10 along c. Tunnelling isn't calculated again for the mean values without four-phonon scattering and with one isotope of each element, but is held at 0.28 W/(m K).", "By the fitted force constants, the lowest optical mode at Γ is 70 cm⁻¹, moving the atoms mostly along b, with 65% of its kinetic energy on V, 23% on S (11% on S2) and 12% on Pt; and the lowest mode of the waves that double the cell, at q = (1/2, 0, 0), is 17 cm⁻¹, with 60% of its kinetic energy on Pt (30% on Pt2 and 30% on Pt1), 30% on S and 10% on V. Under 40 cm⁻¹ the fit can be off by tens of cm⁻¹, and can hide a weak instability. A mode can be low because its atoms are heavy, so these shares needn't show which atom is held most loosely.", "At 600 K its phonons are strongly damped. Heat then also shifts their frequencies, which is left out, and can change the value by a third or more.", "A separate calculation of its harmonic spectrum, by frozen waves, found no imaginary mode at its own wavevectors.", "The remaining notes are on the crystal's structure and ground state.", "The crystal's relaxation began in space group C2/m with 9 atoms in the primitive cell, and didn't keep that symmetry.", "The magnetic order is undecided, since the lowest states are too close to rank with confidence.", "Calculated moments can open a gap as narrow as this crystal's in one that is really a metal, as r²SCAN's do in TaSe₂, though a real gap may also be wider."]}, "run_times": {"this_property": ["Drawing of randomly displaced supercells: 5 s on 4 vCPUs (AMD EPYC).", "r²SCAN+rVV10 single point, 74 runs (spin-polarised): from 1.8 min (108 atoms, 8 k-points) to 20 min (180 atoms, 12 k-points) on 16 vCPUs, summing to 9.8 h.", "phono3py and FourPhonon, phonon Boltzmann transport with three-phonon scattering and randomly sampled four-phonon processes, after a fit of force constants to given forces (18 atoms, 441 three-phonon q-points): 18 min on 16 vCPUs (AMD EPYC).", "Together these used 162 vCPU-hours."]}}